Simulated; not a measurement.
{"formula": "Y5Sb4Te", "space_group": "Immm", "property": "plasma frequency and Fermi velocity", "method": {"name": "r²SCAN+rVV10", "program": "The DFT code and BoltzTraP2 26.3.1", "known_error": "In our tests on 28 metals, its plasma frequencies missed the measured ones by 13% in the median and were mostly too high, most of all in the magnets Fe and FeSn, at 1.7 and 2.6 times the measured."}, "notes": ["BoltzTraP2 interpolated the bands from 312 irreducible k-points. The sums over the Fermi surface are at 300 K, without spin–orbit coupling. The plasma frequency is Drude's, unscreened. All electrons are taken to have one mean free path λ, which isn't calculated. Correlations that make electrons heavier are left out."], "values": {"plasma_frequency_eV": 3.09, "rms_fermi_velocity_1e5_m_per_s": 7.19, "resistivity_times_mean_free_path_1e-16_ohm_m2": 38.4, "lowest_plasma_frequency_eV": 2.84, "highest_plasma_frequency_eV": 3.36, "resistivity_times_mean_free_path_along_best_axis_1e-16_ohm_m2": 32.3, "resistivity_times_mean_free_path_along_worst_axis_1e-16_ohm_m2": 45.5}, "structure": {"cell": {"a": 4.369, "b": 6.173, "c": 21.838}, "sites": [["Y", "2a", 0, 0, 0], ["Y", "4i", 0, 0, 0.1994], ["Y", "4i", 0, 0, 0.3955], ["Sb", "4j", 0.5, 0, 0.0989], ["Sb", "4j", 0.5, 0, 0.2993], ["Te", "2d", 0.5, 0, 0.5]], "relaxed_in": "r²SCAN+rVV10", "starting_structure": "a calculated one from the Alexandria database"}, "ground_state": {"method": "r²SCAN+rVV10", "program": "dft", "energy_above_hull_meV_per_atom": 3, "magnetic_order": "none"}, "notes_on_the_results": {"notes": ["The plasma frequency is 3.36 eV along b, 3.04 along a and 2.84 along c, with a root mean square of 3.09. On their own k-mesh, these sums have 0.21 states per eV and atom at the Fermi level.", "The resistivity times λ is 32.3 × 10⁻¹⁶ Ω m² along b, 39.7 along a and 45.5 along c, with a harmonic mean of 38.4."]}, "run_times": {"this_property": ["r²SCAN+rVV10 single point with band energies, 5 runs (10 atoms, 160 k-points): from 14 s (bands at 128 k-points) to 27 s (bands at 320 k-points) on 16 vCPUs (AMD EPYC), summing to 1.7 min.", "BoltzTraP2, band interpolation and Boltzmann transport, 3 runs (10 atoms, 7 bands): from 3 s (128 irreducible k-points) to 5 s (312 irreducible k-points) on 4 vCPUs (AMD EPYC), summing to 12 s.", "Together these used 29 vCPU-minutes."]}}